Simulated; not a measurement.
{"material": "amorphous SiO₂/largely crystalline HfO₂ with an oxide layer of 75% Al and 25% Nb", "family": "dipole layers between amorphous silica and largely crystalline hafnia", "design": {"dopant": "Nb", "codopant": "Al", "share": 75}, "added_cations_1e14_per_cm2": {"Al": 5.44, "Nb": 1.81}, "method": "Learned potentials made this structure. NEP89 quenched the two films, and PET-MAD relaxed them, and then, with every mass set to 25 u, melted the middle of the stack at 5000 K, held it at 3200 K for 4.5 ps, cooled it to 1400 K in 9 ps and then to 100 K, and relaxed it. r²SCAN at 500 eV (PAW, Γ point, dipole correction) then relaxed it for up to 12 steps, towards 0.12 eV/Å. Atoms tagged 0 stayed where the potentials put them, and those tagged 2 moved as one body. The undoped stacks' and crystalline oxides' values were calculated beforehand in the DFT code, with the same PAW files. A threshold shift is the vacuum step of a blank, which is the same stack with a layer of HfO₂, less this stack's.", "check_against_measurements": "This method missed its check: for six elements, differences between mean shifts were 0.32 V off, where 0.25 was allowed and predicting no change gives 0.44. That supports a large change's direction, and not its size. The other quantities are unchecked. Measured with Al alone, in other stacks: +40 mV for each 10¹⁴/cm² (Suarez-Segovia et al., IEEE Electron Device Letters), and +0.12 V for 0.56 nm of its oxide (Zheng et al., IEEE Transactions on Electron Devices, 2022). No measured shift was compared for Nb.", "limits": "There is no silicon channel, gate metal or fixed charge, and the layer was put at the interface by hand. The potentials have no explicit long-range electrostatics. PET-MAD's energies favour large dipoles more than r²SCAN's do, so it probably exaggerates differences between layers. The slab's free faces can set its gap. The melt's height is fixed by an assumed volume for each oxide, which the added thickness mostly repeats.", "note": "This is one small glass. Its step scatters from glass to glass by 0.6 to 1.2 V, depending on the layer, so only the mean of many is a prediction. A state's shares are as the DFT code divides it among the atoms, and another division would give other shares.", "zero_of_the_shifts": "The blank only adds HfO₂ to HfO₂, which should shift nothing, yet its vacuum step lies 0.26 ± 0.05 V from that of the stack with no layer, for an unknown cause. So the zero of these shifts is unsure by about that much, and those from the blank were mostly more negative than the measured ones.", "threshold_shift_of_all_cells_V": {"mean": 0.291, "standard_error": 0.074, "cells": 128, "mean_from_the_stack_with_no_layer": 0.556}, "r2SCAN": {"vacuum_step_hafnia_less_silica_eV": -3.182, "slab_gap_eV": 3.078, "highest_filled_state_shares": {"O": 0.96, "Si": 0.03, "Hf": 0.0, "Al": 0.01, "Nb": 0.0}, "lowest_empty_state_shares": {"O": 0.41, "Si": 0.0, "Hf": 0.58, "Al": 0.0, "Nb": 0.0}, "threshold_shift_V": 1.324, "largest_force_left_eV_per_angstrom": 0.359, "dopants": {"Al": {"effective_coordination_number": 4.34, "oxygen_bond_angstrom": 1.816, "share_of_its_oxygens_on_Si": 0.33, "share_of_its_oxygens_on_Hf": 0.67}, "Nb": {"effective_coordination_number": 3.91, "oxygen_bond_angstrom": 1.844, "share_of_its_oxygens_on_Si": 0.29, "share_of_its_oxygens_on_Hf": 0.43}}, "Si_O_Si_bridges": 41, "oxygens_on_one_Si": 14, "O_O_bonds": 0}, "structure_from_the_learned_potentials": {"cell_angstrom": [10.5, 10.5, 29.0], "elements": "O O Si O Si O O O O O Si Si O O O O O O O Si O O Si O O O O O Si O O O O Si O Si O Si O O Si O O O Si O O O Si O Si Si Si Si Si O O O O O O O O O Si Si Si Si O Si O Si Hf O O O Hf Hf O O O O O O Hf Hf O O O O O O O O O O O O O O O Hf Hf O O Hf Hf O O Hf Hf O O O Hf O O Hf Hf Hf O Hf O O O O O Hf O O Hf Hf O Hf O O O O Hf Hf O O Hf Hf O O O Al Al Al O Nb O O O O Al O Nb O O O O O Al Al", "tags": "0001001101111000001110110011010100000101011001001011111111001111100000001122122121212221211112212222221121111222212211221121211222112111121211121111111111111111111111", "positions_angstrom": [[3.497, 2.172, 6.46], [4.709, 10.22, 8.788], [0.591, 2.062, 8.822], [7.424, 2.587, 9.435], [2.102, 1.363, 6.471], [1.678, 7.81, 5.363], [0.815, 1.978, 10.414], [3.044, 4.254, 12.264], [9.574, 1.588, 8.479], [8.454, 0.656, 10.8], [6.717, 3.95, 9.937], [8.596, 5.617, 11.888], [5.343, 3.788, 10.799], [1.025, 2.388, 5.805], [9.637, 4.157, 6.554], [4.038, 8.484, 6.015], [7.383, 0.137, 8.43], [5.687, 0.768, 6.62], [7.772, 6.939, 12.374], [4.518, 4.791, 11.815], [9.697, 6.187, 10.768], [10.448, 8.305, 9.096], [4.663, 1.027, 9.799], [7.731, 4.602, 11.006], [1.365, 6.654, 7.743], [8.922, 6.267, 8.174], [8.048, 8.021, 9.996], [2.224, 7.513, 9.987], [2.509, 8.99, 6.121], [9.608, 8.801, 11.945], [2.26, 10.498, 5.595], [3.314, 1.267, 10.624], [4.19, 7.248, 8.391], [8.236, 1.189, 9.298], [9.948, 6.637, 5.828], [6.011, 10.142, 7.762], [7.526, 5.428, 6.134], [3.856, 7.396, 10.022], [5.747, 3.474, 6.535], [6.994, 9.393, 12.025], [4.978, 2.168, 7.075], [5.451, 6.574, 15.444], [9.037, 4.916, 13.278], [4.911, 2.234, 8.718], [9.001, 5.64, 6.682], [9.3, 3.434, 15.563], [5.216, 6.1, 6.495], [1.629, 1.094, 8.019], [1.901, 1.273, 11.372], [0.963, 3.523, 8.182], [8.1, 8.312, 11.6], [9.327, 7.151, 9.467], [7.127, 0.474, 11.732], [2.476, 9.455, 15.921], [9.445, 4.884, 14.875], [4.343, 6.107, 10.849], [4.127, 8.676, 10.978], [1.813, 1.937, 12.853], [6.573, 4.87, 8.588], [2.074, 9.091, 7.673], [7.396, 1.209, 13.144], [5.812, 0.941, 10.938], [1.599, 10.167, 11.643], [1.656, 10.374, 16.928], [0.464, 9.297, 12.633], [6.244, 4.941, 6.981], [4.938, 7.596, 7.023], [1.471, 7.997, 8.669], [6.199, 8.6, 7.295], [1.042, 6.544, 6.144], [1.518, 5.007, 5.86], [0.704, 3.779, 6.58], [10.301, 7.938, 19.566], [4.766, 1.404, 20.169], [6.479, 6.593, 21.822], [9.979, 4.07, 21.632], [6.302, 2.755, 19.701], [8.229, 5.478, 22.114], [8.225, 9.357, 23.568], [8.386, 7.258, 19.612], [6.479, 4.069, 21.63], [9.561, 4.489, 19.014], [2.979, 6.592, 21.824], [6.984, 9.107, 14.829], [4.728, 5.479, 22.114], [1.227, 0.23, 22.1], [8.232, 6.918, 23.634], [8.244, 2.166, 19.824], [9.978, 1.35, 21.814], [5.367, 4.318, 16.472], [6.528, 6.946, 17.962], [7.923, 10.222, 20.03], [4.576, 5.919, 20.062], [4.726, 9.358, 23.572], [4.729, 6.917, 23.637], [1.256, 0.994, 19.9], [6.476, 9.321, 21.619], [4.727, 4.104, 23.583], [9.979, 6.595, 21.812], [4.726, 1.662, 23.629], [9.979, 9.324, 21.617], [6.479, 8.068, 23.205], [5.134, 5.507, 18.15], [7.005, 9.628, 17.733], [2.979, 9.319, 21.618], [8.32, 5.857, 17.968], [10.177, 2.653, 19.832], [1.668, 8.809, 19.274], [10.452, 6.677, 17.96], [1.228, 5.478, 22.113], [9.979, 8.066, 23.199], [1.229, 4.104, 23.585], [1.228, 1.662, 23.631], [0.021, 10.367, 13.758], [2.979, 8.067, 23.205], [2.978, 1.345, 21.813], [1.241, 6.284, 20.067], [4.755, 2.397, 16.737], [9.979, 2.811, 23.212], [6.478, 2.811, 23.21], [9.896, 9.661, 18.534], [1.705, 6.181, 16.224], [8.227, 4.104, 23.587], [6.924, 4.577, 18.806], [2.977, 4.068, 21.629], [3.131, 6.408, 17.878], [5.326, 5.02, 13.192], [4.727, 0.229, 22.098], [1.224, 6.917, 23.634], [6.478, 1.345, 21.816], [8.245, 0.602, 18.207], [3.056, 2.332, 19.605], [8.228, 1.662, 23.633], [3.168, 7.46, 19.704], [4.726, 8.602, 19.522], [10.165, 1.895, 17.94], [1.443, 3.651, 19.631], [1.227, 9.357, 23.571], [2.254, 3.787, 14.031], [8.228, 0.232, 22.099], [4.334, 8.45, 13.602], [3.908, 3.125, 14.893], [6.71, 8.624, 19.37], [2.978, 2.811, 23.208], [3.083, 5.479, 14.999], [4.535, 3.588, 18.843], [6.478, 1.867, 17.911], [1.304, 0.92, 14.286], [4.814, 4.937, 14.865], [0.157, 2.932, 16.553], [8.58, 0.745, 16.113], [7.288, 0.451, 14.904], [4.032, 9.068, 16.369], [1.084, 4.395, 17.169], [1.536, 8.128, 12.907], [2.617, 10.309, 14.545], [3.082, 8.768, 12.385], [5.688, 1.065, 15.496], [5.263, 8.324, 15.14], [0.594, 5.186, 14.723], [8.7, 5.859, 15.962], [1.687, 8.056, 15.766], [3.176, 1.775, 17.746], [1.212, 2.351, 15.264], [1.034, 10.34, 18.51], [0.732, 5.106, 18.78]]}, "structure_after_r2SCAN": {"cell_angstrom": [10.5, 10.5, 29.0], "elements": "O O Si O Si O O O O O Si Si O O O O O O O Si O O Si O O O O O Si O O O O Si O Si O Si O O Si O O O Si O O O Si O Si Si Si Si Si O O O O O O O O O Si Si Si Si O Si O Si Hf O O O Hf Hf O O O O O O Hf Hf O O O O O O O O O O O O O O O Hf Hf O O Hf Hf O O Hf Hf O O O Hf O O Hf Hf Hf O Hf O O O O O Hf O O Hf Hf O Hf O O O O Hf Hf O O Hf Hf O O O Al Al Al O Nb O O O O Al O Nb O O O O O Al Al", "tags": "0001001101111000001110110011010100000101011001001011111111001111100000001122122121212221211112212222221121111222212211221121211222112111121211121111111111111111111111", "positions_angstrom": [[3.497, 2.172, 6.46], [4.709, 10.22, 8.788], [0.591, 2.062, 8.822], [7.433, 2.57, 9.407], [2.102, 1.363, 6.471], [1.678, 7.81, 5.363], [0.85, 2.132, 10.404], [3.169, 4.184, 12.109], [9.574, 1.588, 8.479], [8.452, 0.604, 10.778], [6.776, 3.94, 9.896], [8.67, 5.582, 11.82], [5.399, 3.761, 10.712], [1.025, 2.388, 5.805], [9.637, 4.157, 6.554], [4.038, 8.484, 6.015], [7.383, 0.137, 8.43], [5.687, 0.768, 6.62], [7.775, 6.847, 12.348], [4.615, 4.79, 11.685], [9.752, 6.19, 10.733], [10.448, 8.305, 9.096], [4.652, 1.019, 9.789], [7.813, 4.543, 10.973], [1.365, 6.654, 7.743], [8.922, 6.267, 8.174], [8.07, 8.005, 10.016], [2.247, 7.535, 9.974], [2.509, 8.99, 6.121], [9.575, 8.732, 12.099], [2.26, 10.498, 5.595], [3.276, 1.163, 10.573], [4.19, 7.248, 8.391], [8.236, 1.189, 9.298], [9.948, 6.637, 5.828], [6.011, 10.142, 7.762], [7.526, 5.428, 6.134], [3.865, 7.44, 10.024], [5.747, 3.474, 6.535], [6.967, 9.33, 12.0], [4.978, 2.168, 7.075], [5.706, 6.319, 15.52], [9.23, 4.884, 13.176], [4.911, 2.234, 8.718], [9.001, 5.64, 6.682], [9.563, 3.736, 15.686], [5.216, 6.1, 6.495], [1.629, 1.094, 8.019], [1.843, 1.228, 11.285], [0.963, 3.523, 8.182], [8.109, 8.256, 11.624], [9.342, 7.156, 9.447], [7.121, 0.407, 11.685], [2.987, 9.378, 15.445], [9.749, 5.023, 14.708], [4.405, 6.136, 10.807], [4.167, 8.685, 11.035], [1.971, 1.795, 12.804], [6.573, 4.87, 8.588], [2.074, 9.091, 7.673], [7.505, 1.106, 13.106], [5.796, 0.938, 10.956], [1.21, 10.251, 11.35], [2.057, 10.529, 16.124], [0.537, 9.271, 12.508], [6.244, 4.941, 6.981], [4.938, 7.596, 7.023], [1.471, 7.997, 8.669], [6.199, 8.6, 7.295], [1.042, 6.544, 6.144], [1.518, 5.007, 5.86], [0.704, 3.779, 6.58], [10.95, 8.179, 19.01], [5.343, 1.505, 19.857], [7.08, 6.676, 21.448], [10.58, 4.153, 21.258], [6.852, 2.845, 19.316], [8.83, 5.561, 21.74], [8.826, 9.44, 23.194], [9.054, 7.398, 19.166], [7.08, 4.152, 21.257], [10.111, 4.592, 18.734], [3.58, 6.676, 21.45], [7.355, 8.875, 14.687], [5.33, 5.562, 21.74], [1.828, 0.313, 21.726], [8.833, 7.001, 23.26], [8.793, 2.257, 19.472], [10.579, 1.433, 21.44], [5.871, 4.054, 16.143], [7.056, 7.003, 17.668], [8.596, 10.253, 19.654], [5.154, 5.958, 19.644], [5.327, 9.441, 23.198], [5.33, 7.0, 23.264], [1.8, 1.067, 19.591], [7.077, 9.404, 21.245], [5.328, 4.187, 23.21], [10.58, 6.678, 21.438], [5.328, 1.745, 23.255], [10.58, 9.407, 21.243], [7.081, 8.151, 22.831], [5.648, 5.5, 17.671], [7.622, 9.682, 17.35], [3.58, 9.402, 21.244], [8.861, 5.927, 17.641], [10.732, 2.722, 19.547], [2.361, 8.993, 18.654], [11.073, 6.727, 17.553], [1.829, 5.561, 21.739], [10.58, 8.149, 22.826], [1.83, 4.187, 23.211], [1.829, 1.745, 23.257], [0.296, 10.22, 13.806], [3.58, 8.15, 22.831], [3.579, 1.428, 21.439], [1.83, 6.465, 19.703], [5.115, 2.225, 16.51], [10.58, 2.894, 22.838], [7.079, 2.894, 22.837], [10.6, 9.858, 18.014], [2.098, 6.16, 15.937], [8.828, 4.187, 23.213], [7.434, 4.609, 18.377], [3.578, 4.152, 21.255], [3.646, 6.427, 17.527], [5.503, 4.977, 13.022], [5.328, 0.312, 21.725], [1.825, 7.0, 23.261], [7.079, 1.428, 21.442], [8.817, 0.703, 17.861], [3.575, 2.387, 19.391], [8.829, 1.745, 23.259], [3.763, 7.53, 19.277], [5.331, 8.687, 19.176], [10.758, 1.92, 17.668], [1.982, 3.758, 19.387], [1.828, 9.44, 23.197], [2.49, 3.642, 13.855], [8.829, 0.315, 21.725], [4.666, 8.019, 13.577], [4.161, 2.916, 14.755], [7.304, 8.678, 18.988], [3.579, 2.894, 22.835], [3.423, 5.291, 14.801], [4.969, 3.558, 18.414], [6.977, 1.839, 17.632], [1.599, 0.747, 14.315], [5.11, 4.704, 14.675], [0.524, 3.082, 16.36], [9.003, 0.897, 15.781], [7.647, 0.258, 14.786], [4.467, 9.094, 16.099], [1.617, 4.392, 16.946], [1.692, 8.153, 12.674], [3.091, 10.06, 13.931], [3.336, 8.742, 12.571], [6.022, 0.803, 15.402], [5.679, 8.07, 15.041], [0.907, 5.164, 14.502], [9.11, 6.188, 15.652], [2.183, 8.015, 15.441], [3.535, 1.499, 17.622], [1.395, 2.331, 15.075], [1.756, 10.653, 17.93], [1.287, 5.205, 18.513]]}, "run_times": ["melt and quench of 2 cells with the learned potential PET-MAD, 64 runs (166 atoms): 2,433 to 7,485 s each on 4 vCPUs (AMD EPYC, Intel Xeon).", "r²SCAN relaxation, 128 runs (166 atoms): 93 to 1,123 s each on 16 vCPUs (AMD EPYC, Intel Xeon).", "HSE06 single point, 4 runs (166 atoms): 483 to 681 s each on 16 vCPUs (AMD EPYC)."]}